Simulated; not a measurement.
{"formula": "TaS3", "space_group": "P2_1/m", "property": "Seebeck coefficient against doping and temperature", "of": {"carriers": "electrons"}, "method": {"name": "Boltzmann equation at a constant relaxation time, on HSE06's bands with spin–orbit coupling, as our own script fitted them to its levels and r²SCAN's", "program": "The DFT code and BoltzTraP2 26.3.1", "known_error": "In our tests on 16 doped crystals with gaps under 1 eV in r²SCAN, it missed 66 measured coefficients by 20 μV/K in the median, and nine in ten by under 70. Our checks add no k-points between the lines that a note describes, so a value can occasionally be off by several times what they show, above all where many bands cross near an edge, as in a supercell."}, "notes": ["The undoped values hang on the gap, and the coefficient above all on the assumption that electrons and holes have the same relaxation time. At 300 K they hold only for a perfect crystal, since a real one's defects can outnumber so few carriers.", "Each mass is that of one parabolic band with as many electrons and the same conductivity or Seebeck coefficient. Those are of the electrons alone, and count the undoped crystal's own among them.", "The values without an axis are for grains of all orientations side by side. In so low a symmetry the axes are the conductivity's principal ones, which are found anew at each doping and temperature.", "While one sign of carrier conducts, the coefficient depends on how the relaxation time changes with energy, and not on its length. The second set of values has scattering in proportion to the density of states, which in doped crystals missed measurements by more, nearly always falling short, and sometimes had the wrong sign.", "The highest power factor is sought among the dopings of 10¹⁷ to 10²¹ per cm³ that give the coefficient the carriers' own sign, and leave the Fermi level within 0.5 eV of the gap.", "Doping only moves the Fermi level in the static crystal's bands, which is crude at 10²¹ per cm³. Phonon drag and polarons are left out, and whether the crystal can be so doped or so heated isn't calculated.", "The remaining notes are on the crystal's structure and ground state.", "A crystal with this formula and space group has been made, but this one began from another, predicted structure, and needn't have the same arrangement of atoms."], "caution": "The crystal's structure or ground state is in some doubt; see the notes after the results.", "values": {"net_doping_per_cm3": [1e+18, 1e+19, 1e+20, 1e+21], "seebeck_coefficient_microvolt_per_K": {"300 K": [-448, -253, -92, -12], "600 K": [-258, -332, -159, -24], "900 K": [-87, -194, -197, -37]}, "seebeck_coefficient_with_scattering_by_density_of_states_microvolt_per_K": {"300 K": [-406, -212, -49, -15], "600 K": [-403, -285, -107, -29], "900 K": [-278, -274, -153, -41]}, "seebeck_coefficient_by_axis_microvolt_per_K": {"best conducting": {"300 K": [-449, -255, -97, -17], "600 K": [-353, -344, -169, -35], "900 K": [-202, -268, -212, -51]}, "second": {"300 K": [-454, -258, -93, 2], "600 K": [-274, -336, -154, 5], "900 K": [100, -205, -186, 2]}, "third": {"300 K": [-435, -239, -67, 2], "600 K": [12, -277, -122, 2], "900 K": [-77, 56, -142, -2]}}, "conductivity_over_relaxation_time_1e18_per_ohm_m_s": {"300 K": [0.045, 0.45, 4.3, 26], "600 K": [0.09, 0.43, 3.9, 25], "900 K": [0.59, 0.74, 3.6, 24]}, "conductivity_over_relaxation_time_by_axis_1e18_per_ohm_m_s": {"best conducting": {"300 K": [0.074, 0.74, 7.1, 56], "600 K": [0.14, 0.72, 6.8, 55], "900 K": [0.9, 1.2, 6.6, 54]}, "second": {"300 K": [0.041, 0.41, 4.1, 18], "600 K": [0.077, 0.39, 3.7, 16], "900 K": [0.53, 0.62, 3.2, 15]}, "third": {"300 K": [0.021, 0.21, 1.6, 4.6], "600 K": [0.053, 0.17, 1.3, 4.3], "900 K": [0.35, 0.38, 1.1, 3.9]}}, "undoped_seebeck_coefficient_microvolt_per_K": {"300 K": -148, "600 K": -90, "900 K": -71}, "undoped_seebeck_coefficient_with_scattering_by_density_of_states_microvolt_per_K": {"300 K": -752, "600 K": -397, "900 K": -277}, "undoped_seebeck_coefficient_by_axis_microvolt_per_K": {"best conducting": {"300 K": -387, "600 K": -238, "900 K": -190}, "second": {"300 K": 406, "600 K": 198, "900 K": 142}, "third": {"300 K": -424, "600 K": -181, "900 K": -99}}, "undoped_conductivity_over_relaxation_time_1e18_per_ohm_m_s": {"300 K": 0.00025, "600 K": 0.074, "900 K": 0.59}, "undoped_conductivity_over_relaxation_time_by_axis_1e18_per_ohm_m_s": {"best conducting": {"300 K": 0.00034, "600 K": 0.1, "900 K": 0.87}, "second": {"300 K": 0.00023, "600 K": 0.069, "900 K": 0.54}, "third": {"300 K": 0.00017, "600 K": 0.047, "900 K": 0.35}}, "undoped_carriers_of_each_sign_per_cm3": {"300 K": 3400000000000000.0, "600 K": 1.1e+18, "900 K": 1e+19}, "fermi_level_above_the_conduction_band_bottom_eV": {"300 K": [-0.07, -0.01, 0.1, 0.42], "600 K": [-0.17, -0.07, 0.08, 0.43], "900 K": [-0.16, -0.13, 0.04, 0.43]}, "conductivity_mass_in_electron_masses": {"300 K": [0.62, 0.62, 0.66, 1.1], "600 K": [0.67, 0.67, 0.72, 1.1], "900 K": [0.74, 0.75, 0.78, 1.2]}, "seebeck_mass_in_electron_masses": {"300 K": [0.7, 0.7, 0.7, 0.39], "600 K": [0.71, 0.71, 0.72, 0.4], "900 K": [0.7, 0.7, 0.7, 0.42]}, "highest_power_factor_over_relaxation_time_1e10_W_per_m_K2_s": {"300 K": 3.9, "600 K": 10, "900 K": 15}, "doping_at_that_power_factor_per_cm3": {"300 K": 5e+19, "600 K": 1e+20, "900 K": 2e+20}, "seebeck_coefficient_at_that_power_factor_microvolt_per_K": {"300 K": -136, "600 K": -144, "900 K": -157}, "gap_of_these_bands_eV": 0.49}, "structure": {"cell": {"a": 9.404, "b": 3.386, "c": 9.869, "beta": 107.43}, "sites": [["Ta", "2e", 0.0529, 0.25, 0.3294], ["Ta", "2e", 0.37, 0.25, 0.8078], ["S", "2e", 0.1157, 0.25, 0.6028], ["S", "2e", 0.4307, 0.25, 0.0896], ["S", "2e", 0.5901, 0.25, 0.3679], ["S", "2e", 0.7387, 0.25, 0.6007], ["S", "2e", 0.7983, 0.25, 0.1297], ["S", "2e", 0.9188, 0.25, 0.8396]], "relaxed_in": "r²SCAN+rVV10", "starting_structure": "a guess, made by putting other elements into another crystal's structure, and relaxing or resizing it with learned potentials"}, "ground_state": {"method": "r²SCAN+rVV10", "program": "dft", "energy_above_hull_meV_per_atom": 8, "magnetic_order": "none"}, "notes_on_the_results": {"notes": ["The bands are r²SCAN's, corrected by a fit to HSE06's own levels at 38 k-points. Near the edges the fit misses a point that is left out of it by about 4 meV, on average.", "The bands have a gap of 0.49 eV, against a gap of 0.16 eV in r²SCAN with spin–orbit coupling.", "Within 0.3 eV of their bottom, the conduction bands have minima at the zone-boundary point k = (0.5, 0, 0) (one valley). Here k is in the reciprocal axes of the conventional cell. Valleys with a barrier of under 15 meV between them count as one. Where two bands cross, the interpolation can make the crossing look like a valley.", "The sums count the calculated bands' states within 1.2 eV of the band edges, with BoltzTraP2's limit on the Fermi function's argument (fd._FD_XMAX) set to 60. For the second set, our script finds the mean squared velocity at each energy in bins of 0.005 meV, on up to eight randomly shifted k-meshes.", "BoltzTraP2 interpolated the bands from 2,183 k-points that symmetry leaves distinct, and misses further points near the edges by about 1 meV. The crystal's lattice planes lie up to 9.4 Å apart, so each k-point near a band edge was put on a line of 16 across the zone, at right angles to those planes. As a check, the sums were repeated with lines of half as many, and with a Fourier series that is smoother from one line to the next, each time with other random shifts. That changes the given tables of Seebeck coefficients and conductivities by 3% or less, with a coefficient's size taken as at least 86 μV/K and at most 500.", "The undoped crystal's own electrons and holes change the coefficient by 10 μV/K or more up to 10¹⁸ per cm³ at 600 K and up to 10¹⁹ at 900 K, and the second set's often at heavier doping and lower temperature too. Those values hang on the gap, and on giving electrons and holes the same relaxation time.", "The remaining notes are on the crystal's structure and ground state.", "The crystal lies 8 meV per atom above another structure of this formula, a measured one (COD 4514335) in space group P2_1/m too but with its atoms arranged differently.", "In r²SCAN+rVV10, a gap as narrow as this crystal's is often half the real one, or less."]}, "run_times": {"this_property": ["r²SCAN single point (16 atoms, 36 k-points): 9 s on 4 vCPUs (AMD EPYC).", "r²SCAN single point (16 atoms, 140 k-points): 8 s on 16 vCPUs (AMD EPYC).", "r²SCAN single point with band energies, 3 runs (16 atoms, 84 k-points): from 7 s (bands at 17 k-points) to 15 s (bands at 150 k-points) on 16 vCPUs (AMD EPYC), summing to 30 s.", "r²SCAN+SOC single point with band energies, 9 runs (16 atoms, 60 k-points): from 15 s (bands at 44 k-points) to 62 s (bands at 87 k-points) on 16 vCPUs, summing to 5.3 min.", "Gaussian-process model of a hybrid's correction to the bands, 3 runs: 2 to 3 s each on 4 vCPUs (AMD EPYC), summing to 8 s.", "HSE06+SOC single point with band energies, 2 runs (16 atoms, 18 k-points, light settings): 68 s (bands at 12 k-points) and 90 s (bands at 18 k-points) on 16 vCPUs (AMD EPYC).", "r²SCAN+SOC single point with band energies, 15 runs (16 atoms, 60 k-points): from 65 s to 3.3 min (both of those: bands at 116 k-points) on 16 vCPUs (Intel Xeon), summing to 29 min.", "BoltzTraP2, band interpolation and Boltzmann transport, 3 runs (16 atoms, 10 bands): from 32 s (1,097 irreducible k-points) to 71 s (2,183 irreducible k-points) on 4 vCPUs (AMD EPYC), summing to 2.4 min.", "BoltzTraP2, band interpolation and search for valleys (16 atoms, 10 bands, 443 irreducible k-points): 8 s on 4 vCPUs (AMD EPYC).", "Together these used 10 vCPU-hours."]}}